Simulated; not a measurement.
{"formula": "Sr3Pd6PtB2", "space_group": "R-3m", "property": "optical response and colour of a metal", "method": {"name": "r²SCAN", "program": "dft", "known_error": "In our tests on 21 metals, its reflectance near 633 nm missed the measured one by 4 percentage points in the median, but by 19 to 28 in copper, TiN and AuAl₂, and in an earlier test by 38 in VN."}, "notes": ["The spectrum is that of independent particles, without local fields or spin–orbit coupling. The free electrons' damping isn't calculated, but taken as 0.1 eV. The transitions between bands are smeared by 0.1 eV, and their lifetimes, which would smooth peaks and dips, are left out.", "A reflectance is a flat surface's at normal incidence, and the colour is that of its mirror reflection in daylight. They and ε are means over polarisations. The film is free-standing and has that mean ε, and the sunlight is AM1.5G. The sphere is far smaller than the wavelength, and a value for a range is a mean over photon energy.", "The lowest plasmon is taken as the first energy at which ε₁ rises through zero with an ε₂ under 2, or under 5 if that zero is sharp. The strongest peak of energy loss can lie far higher. Over 8 eV ε₁ often grazes zero, so the plasmon can be many eV wide, and another zero could have counted. Its energy hasn't been tested against measurement."], "values": {"unscreened_plasma_energy_of_free_electrons_eV": 2.69, "least_unscreened_plasma_energy_over_polarisations_eV": 2.14, "polarisation_of_plasmon_and_onset": "along c", "lowest_plasmon_eV": 20.89, "interband_onset_eV": null, "reflectance_percent": {"450 nm": 49, "550 nm": 51, "633 nm": 54, "650 nm": 54}, "permittivity_at_633_nm": {"ε1": -1.6, "ε2": 16}, "interband_ε2": {"0.5 eV": 58, "0.75 eV": 50, "1 eV": 30, "1.25 eV": 33, "1.5 eV": 21, "2 eV": 15, "3 eV": 8.7, "5 eV": 5.8}, "plasmonic_quality_−ε1/ε2_at_633_nm": 0.1, "colour_CIELAB": {"L*": 77, "a*": 0, "b*": 2, "C*": 2}, "sunlight_absorbed_by_an_opaque_piece_percent": 44, "daylight_through_a_10_nm_film_percent": 29, "width_of_hyperbolic_range_eV": 0.0, "absorption_of_a_small_sphere_in_water_um2_per_um3": {"400 to 700 nm": 21, "700 to 1350 nm": 5.9}, "mean_interband_ε2_from_800_to_2500_nm": 37}, "structure": {"cell": {"a": 5.597, "c": 23.248}, "sites": [["Sr", "3a", 0, 0, 0], ["Sr", "6c", 0, 0, 0.145], ["Pd", "18h", 0.1646, 0.8354, 0.3963], ["Pt", "3b", 0, 0, 0.5], ["B", "6c", 0, 0, 0.3306]], "relaxed_in": "r²SCAN", "starting_structure": "a calculated one from the Open Quantum Materials Database"}, "ground_state": {"method": "r²SCAN", "program": "dft", "energy_above_hull_meV_per_atom": 3, "magnetic_order": "none"}, "notes_on_the_results": {"notes": ["The free electrons' plasma energy is 2.69 eV (2.1 across c and 3.5 along c). The plasmon is given for light polarised along c, where the crystal conducts best. That polarisation's ε₁ first rises through zero at 0.93 eV, but with an ε₂ of 26 that is too damped to count as a plasmon. The lowest zero that is sharp, or has little loss, is the plasmon at 20.89 eV.", "For light polarised along c, the ε₂ of the transitions between bands is already over 1 at 0.3 eV, the lowest energy that is looked at, so no onset is given. A clear window, in which it stays under 1 just above the plasmon, is looked for only where the plasmon lies under 5 eV.", "At 633 nm, by axis, ε is 1.4 + 17i across c and −7.6 + 13i along c. Depending on the polarisation, it reflects 50% across c and 61% along c, a contrast of 11 points.", "The absorption of a small sphere of it in water has no strong, clear peak between 0.5 and 5 eV, but rises to 72 μm² per μm³ by 5 eV. The sphere's plasmon needs ε₁ near −3.5 and a small ε₂.", "From 3.21 eV to 5.57 eV, ε₁ is negative for one polarisation and positive for another, and that is the widest of several such stretches. But to count as hyperbolic it has to be larger in size than ε₂ in both, and no such range is 0.05 eV wide. Within that stretch it comes nearest at 3.44 eV, where ε is 1.1 + 8.0i across c and −2.6 + 7.9i along c."]}, "run_times": {"this_property": ["r²SCAN single point with independent-particle optics (12 atoms, 320 k-points, 195 bands, k·p interpolation between the k-points): 3.0 min on 4 vCPUs (AMD EPYC)."]}}